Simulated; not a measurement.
{"formula": "Ta2VSe2S4", "space_group": "R3m", "property": "magnetocrystalline anisotropy and orbital moments", "method": {"name": "r²SCAN with spin–orbit coupling, in the projected form, by second variation, summed by tetrahedra", "program": "dft", "known_error": "On 20 ferromagnetic metals in our tests, given their measured structures and orders, it had the measured easy direction for 16 and the anisotropy constant within a factor of two for 10, but another order can reverse its sign. r²SCAN has no unique form for spins that can tilt. On 60 random magnets with small cells, in the DFT code but with smearing, older PAW data and coarser k-meshes, the spin–orbit part in its multicollinear form, which we trust less, differed from the projected form's by a median of 21%, and had the other sign for 6. In the projected form, second variation came within 10% of self-consistent runs for 56 of the 58 of those that had both."}, "notes": ["These values belong to the calculated collinear order, which may well not be the real one, and another order would have others.", "With so heavy an element, second variation can be a third off a self-consistent result.", "An element's sites are numbered as they come in the structure.", "The remaining notes are on the crystal's structure and ground state.", "Without a U, r²SCAN+rVV10 can turn an insulating sulfide or selenide with moments into a metal, as r²SCAN did GaV₄S₈ in our tests, though most such metals had no gap in HSE06 either.", "r²SCAN+rVV10 can give a metal moments that are too large, or that the real one lacks, and can choose the wrong order."], "caution": "The crystal's structure or ground state is in some doubt; see the notes after the results.", "structure": {"cell": {"a": 3.328, "c": 56.117}, "sites": [["Ta", "3a", 0, 0, 0], ["Ta", "3a", 0, 0, 0.4433], ["V", "3a", 0, 0, 0.2211], ["Se", "3a", 0, 0, 0.8596], ["Se", "3a", 0, 0, 0.9159], ["S", "3a", 0, 0, 0.0822], ["S", "3a", 0, 0, 0.1377], ["S", "3a", 0, 0, 0.3056], ["S", "3a", 0, 0, 0.361]], "relaxed_in": "r²SCAN+rVV10", "starting_structure": "a calculated one from the Alexandria database"}, "values": {"anisotropy_constant_MJ_per_m3": -5.12, "anisotropy_energy_meV_per_magnetic_atom": -5.7, "easy_plane_at_right_angles_to": "c", "direction_is_clear_of_the_k_point_error": true, "spin_magnetisation_T": 0.15, "orbital_moments_μB": {"spins along c": {"Ta2": -0.002, "Ta1": -0.004, "V": -0.011, "Se2": 0.003, "Se1": 0.003, "S4": 0.003, "S3": 0.003, "S1": 0.003, "S2": 0.003}, "spins along a": {"Ta2": -0.017, "Ta1": -0.018, "V": 0.005, "Se2": 0.005, "Se1": 0.005, "S4": 0.002, "S3": 0.002, "S1": 0.003, "S2": 0.002}}}, "ground_state": {"method": "r²SCAN+rVV10", "program": "dft", "energy_above_hull_meV_per_atom": 30, "magnetic_order": "ferromagnetic", "kind_of_order_is_decided_in_this_method": false}, "notes_on_the_results": {"notes": ["Spin–orbit coupling is added to the collinear state by second variation. In r²SCAN the spin moments within atomic spheres are Ta2 0.28, Ta1 0.28, V 1.04, Se2 −0.09, Se1 −0.10 μB.", "The spins lie in the plane at right angles to c. Along c they cost 5.73 meV per magnetic atom more, so K = −5.12 MJ/m³, to within about 0.24 from the k-points and how they are summed.", "In meV per magnetic atom, the energy along a less that along c is made of −5.18 from spin–orbit coupling in second variation with smearing, −0.54 from removing the smearing and −0.02 from the dipolar fields between the atoms (without a sample's shape). Half the change in each element's spin–orbit energy is Ta −4.57, V −0.12, Se −0.19, S −0.18. That splits what two elements cause together equally between them, and would add up to the first part if second order were exact.", "Orbital moments are means over a site's atoms, projected on orthogonalised (Löwdin) atomic orbitals, in second variation, and positive where parallel to the atom's spin.", "The anisotropy field 2|K|/M would be 88.5 T, but no field, magnetic hardness or energy product is given as a value where μ₀M is under 0.2 T.", "The dipolar part is summed over the spin density of the run without spin–orbit coupling. It leaves out each atom's field on itself, taking an atom to be all the points that lie nearest to it.", "In its projected form, r²SCAN sees the spin density only along the direction that is being tested, so a tilt of the spins away from that direction has no exchange field.", "The finest k-mesh has 6,534 points. The directions' energies are summed on it by tetrahedra, which have no smearing but converge more slowly with the k-mesh. The density, the spin and orbital moments and the elements' shares have a Gaussian smearing of 0.1 eV. The PAW data and the cutoff, of 495 eV, are the defaults of the DFT code.", "The anisotropy is for 0 K, and includes the dipolar energy. We haven't tested the orbital moments against measurements. The anisotropy belongs to the distorted crystal, and can be quite different in space group P3m1, with which the relaxation began.", "The remaining notes are on the crystal's structure and ground state.", "The crystal's relaxation began in space group P3m1 with 9 atoms in the primitive cell, and didn't keep that symmetry.", "The magnetic order is undecided, since the lowest states are too close to rank with confidence."]}, "run_times": {"this_property": ["r²SCAN single point (9 atoms, 242 k-points, spin-polarised): 70 s on 8 vCPUs (Intel Xeon).", "NumPy and SciPy, dipolar sum over the spin density: 7 s on 8 vCPUs (Intel Xeon).", "r²SCAN single point with force-theorem magnetic anisotropy, continued from the converged state, 3 runs (9 atoms, 242 k-points, spin-polarised): from 1.7 min to 20 min (6,534-point k-mesh for the non-self-consistent bands) on 8 vCPUs (Intel Xeon), summing to 29 min.", "Together these used 4.1 vCPU-hours."]}}